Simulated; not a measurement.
{"material": "amorphous Sr₀.₇Mg₀.₃O₁ on GaN", "family": "amorphous insulators on GaN and silicon carbide", "design": {"channel": "GaN", "host": "Sr", "guest": "Mg", "share": 0.3, "nitrogen": 0}, "what": "one periodic stack of amorphous Sr₀.₇Mg₀.₃O₁ and GaN(0001), with two interfaces", "formula": "Ga120Mg17Sr40H18N120O66", "method": "Quenched from the melt with the learned potential PET-MAD, and partly relaxed in r²SCAN with the channel's inner planes held. The barriers use this stack's line-up, HSE06 edges for the channel, and dielectric-dependent PBE0 edges for the vibrating glass. The channel is two mirrored halves, whose backs are capped with hydrogen and face each other across a gap.", "check_against_measurements": {"summary": "Barriers for holes were compared with 18 photoemission values from three groups, mostly of simple oxides on GaN. A change of insulator within one group's values was 0.63 eV off, against 1.03 eV for predicting no change, but among the metal oxides alone it was hardly better than predicting no change. Barriers for electrons failed the same check (1.6 eV off, no better than no change), and oxynitrides, the interface's own dipole and the other properties are unchecked.", "properties": {"barrier for holes": {"bar": "missed, with an error in a change of 0.63 eV, where 0.5 was allowed and predicting no change gives 1.03", "least_change_taken_as_resolved": "0.65 eV"}}, "failed": {"barrier for electrons": "an error in a change of 1.63 eV, against a bar of 0.50 and 1.60 for predicting no change"}}, "known_limit": "Against 12 measured cases on GaN and SiC, ten of this method's conduction edges were within about 0.8 eV, as often high as low. MgO's was about 3 eV too low, and that of an oxide of Al and Ti 1.5 eV too high. So a change in the barrier for electrons between insulators was no better than predicting none.", "caveats": ["By our own rule, a cell is partly crystallised if its cations' strongest Bragg peak is over half a perfect crystal's. Glassy ones have 0.15 to 0.4 of it, and some lie between.", "The hybrid's gaps of these glasses can miss those of real films by about 2 eV either way. Silica's is 9.9 eV against a measured 8.9 (Afanas'ev and Stesmans, 2000), and MgO's barriers on GaN are 2.3 eV for holes and 0.1 for electrons, against a measured 1.2 and 2.8 (Supardan and colleagues, 2019)."], "quench_ps": 13.8, "partly_crystallised": false, "strongest_bragg_peak_of_the_cations": 0.264, "barriers_ev": {"electrons": 0.34, "holes": 1.137}, "r2scan_gap_at_one_k_point_ev": 2.127, "largest_force_left_ev_angstrom": 0.157, "structure_from_learned_potential": {"lattice_angstrom": [[9.567, 5.524, 0.0], [-9.567, 5.524, 0.0], [0.0, 0.0, 51.12]], "sites_fractional": [["Ga", 0.9984, 0.4998, 0.5486], ["Ga", 0.1678, 0.8308, 0.5511], ["Ga", 0.0018, 0.9979, 0.5499], ["Ga", 0.162, 0.3339, 0.5501], ["Ga", 0.3367, 0.6687, 0.5458], ["Ga", 0.3362, 0.1667, 0.5375], ["Ga", 0.4966, 0.4991, 0.5523], ["Ga", 0.6713, 0.8331, 0.5483], ["Ga", 0.5023, 0.0026, 0.55], ["Ga", 0.6684, 0.3367, 0.5496], ["Ga", 0.8312, 0.6673, 0.5503], ["Ga", 0.8327, 0.1705, 0.5512], ["N", 0.1667, 0.6671, 0.5358], ["N", 0.3333, 0.9969, 0.5362], ["N", 0.1674, 0.1681, 0.5361], ["N", 0.3319, 0.4966, 0.5364], ["N", 0.5047, 0.8386, 0.5358], ["N", 0.5019, 0.3373, 0.5362], ["N", 0.6624, 0.6612, 0.5366], ["N", 0.8383, 0.0048, 0.5371], ["N", 0.6662, 0.1687, 0.5367], ["N", 0.8328, 0.5019, 0.5362], ["N", 0.002, 0.832, 0.5371], ["N", 0.9982, 0.3325, 0.5364], ["Ga", 0.1659, 0.6663, 0.4981], ["Ga", 0.3332, 0.995, 0.4971], ["Ga", 0.1626, 0.1669, 0.4972], ["Ga", 0.3335, 0.4988, 0.4984], ["Ga", 0.5014, 0.8345, 0.4979], ["Ga", 0.5048, 0.3386, 0.4973], ["Ga", 0.6662, 0.6657, 0.4987], ["Ga", 0.8338, 0.0012, 0.4988], ["Ga", 0.6672, 0.167, 0.4987], ["Ga", 0.8337, 0.5009, 0.4984], ["Ga", 0.0001, 0.8326, 0.4989], ["Ga", 0.9991, 0.333, 0.4985], ["N", 0.0, 0.5, 0.4855], ["N", 0.1667, 0.8333, 0.4855], ["N", 0.0, 0.0, 0.4855], ["N", 0.1667, 0.3333, 0.4855], ["N", 0.3333, 0.6667, 0.4855], ["N", 0.3333, 0.1667, 0.4855], ["N", 0.5, 0.5, 0.4855], ["N", 0.6667, 0.8333, 0.4855], ["N", 0.5, 0.0, 0.4855], ["N", 0.6667, 0.3333, 0.4855], ["N", 0.8333, 0.6667, 0.4855], ["N", 0.8333, 0.1667, 0.4855], ["Ga", 0.0, 0.5, 0.4472], ["Ga", 0.1667, 0.8333, 0.4472], ["Ga", 0.0, 0.0, 0.4472], ["Ga", 0.1667, 0.3333, 0.4472], ["Ga", 0.3333, 0.6667, 0.4472], ["Ga", 0.3333, 0.1667, 0.4472], ["Ga", 0.5, 0.5, 0.4472], ["Ga", 0.6667, 0.8333, 0.4472], ["Ga", 0.5, 0.0, 0.4472], ["Ga", 0.6667, 0.3333, 0.4472], ["Ga", 0.8333, 0.6667, 0.4472], ["Ga", 0.8333, 0.1667, 0.4472], ["N", 0.1667, 0.6667, 0.4347], ["N", 0.3333, 1.0, 0.4347], ["N", 0.1667, 0.1667, 0.4347], ["N", 0.3333, 0.5, 0.4347], ["N", 0.5, 0.8333, 0.4347], ["N", 0.5, 0.3333, 0.4347], ["N", 0.6667, 0.6667, 0.4347], ["N", 0.8333, 1.0, 0.4347], ["N", 0.6667, 0.1667, 0.4347], ["N", 0.8333, 0.5, 0.4347], ["N", 0.0, 0.8333, 0.4347], ["N", 1.0, 0.3333, 0.4347], ["Ga", 0.1667, 0.6667, 0.3964], ["Ga", 0.3333, 1.0, 0.3964], ["Ga", 0.1667, 0.1667, 0.3964], ["Ga", 0.3333, 0.5, 0.3964], ["Ga", 0.5, 0.8333, 0.3964], ["Ga", 0.5, 0.3333, 0.3964], ["Ga", 0.6667, 0.6667, 0.3964], ["Ga", 0.8333, 1.0, 0.3964], ["Ga", 0.6667, 0.1667, 0.3964], ["Ga", 0.8333, 0.5, 0.3964], ["Ga", 0.0, 0.8333, 0.3964], ["Ga", 1.0, 0.3333, 0.3964], ["N", 0.0, 0.5, 0.3839], ["N", 0.1667, 0.8333, 0.3839], ["N", 0.0, 0.0, 0.3839], ["N", 0.1667, 0.3333, 0.3839], ["N", 0.3333, 0.6667, 0.3839], ["N", 0.3333, 0.1667, 0.3839], ["N", 0.5, 0.5, 0.3839], ["N", 0.6667, 0.8333, 0.3839], ["N", 0.5, 0.0, 0.3839], ["N", 0.6667, 0.3333, 0.3839], ["N", 0.8333, 0.6667, 0.3839], ["N", 0.8333, 0.1667, 0.3839], ["Ga", 0.0, 0.5, 0.3456], ["Ga", 0.1667, 0.8333, 0.3456], ["Ga", 0.0, 0.0, 0.3456], ["Ga", 0.1667, 0.3333, 0.3456], ["Ga", 0.3333, 0.6667, 0.3456], ["Ga", 0.3333, 0.1667, 0.3456], ["Ga", 0.5, 0.5, 0.3456], ["Ga", 0.6667, 0.8333, 0.3456], ["Ga", 0.5, 0.0, 0.3456], ["Ga", 0.6667, 0.3333, 0.3456], ["Ga", 0.8333, 0.6667, 0.3456], ["Ga", 0.8333, 0.1667, 0.3456], ["N", 0.1667, 0.6667, 0.3331], ["N", 0.3333, 1.0, 0.3331], ["N", 0.1667, 0.1667, 0.3331], ["N", 0.3333, 0.5, 0.3331], ["N", 0.5, 0.8333, 0.3331], ["N", 0.5, 0.3333, 0.3331], ["N", 0.6667, 0.6667, 0.3331], ["N", 0.8333, 1.0, 0.3331], ["N", 0.6667, 0.1667, 0.3331], ["N", 0.8333, 0.5, 0.3331], ["N", 0.0, 0.8333, 0.3331], ["N", 1.0, 0.3333, 0.3331], ["H", 0.3333, 1.0, 0.3132], ["H", 0.1667, 0.1667, 0.3132], ["H", 0.3333, 0.5, 0.3132], ["H", 0.5, 0.8333, 0.3132], ["H", 0.6667, 0.6667, 0.3132], ["H", 0.6667, 0.1667, 0.3132], ["H", 0.8333, 0.5, 0.3132], ["H", 0.0, 0.8333, 0.3132], ["H", 1.0, 0.3333, 0.3132], ["Ga", 0.0032, 0.5043, 0.0005], ["Ga", 0.1748, 0.8336, 0.0003], ["Ga", 0.0028, 0.9968, 0.0013], ["Ga", 0.1663, 0.3345, 0.001], ["Ga", 0.3348, 0.6632, 0.9989], ["Ga", 0.3379, 0.1639, 0.001], ["Ga", 0.4998, 0.4973, 0.0009], ["Ga", 0.6675, 0.8276, 0.0013], ["Ga", 0.5019, 0.0008, 0.9971], ["Ga", 0.6742, 0.3325, 0.9974], ["Ga", 0.838, 0.6652, 0.001], ["Ga", 0.8321, 0.1629, 0.0005], ["N", 0.1713, 0.6663, 0.0129], ["N", 0.3388, 0.999, 0.013], ["N", 0.1685, 0.1664, 0.0125], ["N", 0.3336, 0.498, 0.013], ["N", 0.5016, 0.8331, 0.0114], ["N", 0.5062, 0.3324, 0.0119], ["N", 0.6692, 0.6629, 0.0133], ["N", 0.8354, 0.9972, 0.0127], ["N", 0.6668, 0.1647, 0.0118], ["N", 0.8343, 0.498, 0.0127], ["N", 0.005, 0.8324, 0.0129], ["N", 0.9984, 0.3327, 0.0126], ["Ga", 0.1676, 0.6666, 0.0508], ["Ga", 0.3346, 0.9996, 0.0507], ["Ga", 0.1672, 0.1669, 0.0508], ["Ga", 0.3336, 0.5004, 0.0509], ["Ga", 0.4996, 0.8338, 0.05], ["Ga", 0.5018, 0.3334, 0.0503], ["Ga", 0.667, 0.6661, 0.0511], ["Ga", 0.8336, 0.9999, 0.051], ["Ga", 0.6658, 0.1664, 0.0501], ["Ga", 0.8328, 0.4989, 0.0507], ["Ga", 0.0009, 0.833, 0.051], ["Ga", 0.9996, 0.3334, 0.0508], ["N", 0.0, 0.5, 0.0633], ["N", 0.1667, 0.8333, 0.0633], ["N", 0.0, 0.0, 0.0633], ["N", 0.1667, 0.3333, 0.0633], ["N", 0.3333, 0.6667, 0.0633], ["N", 0.3333, 0.1667, 0.0633], ["N", 0.5, 0.5, 0.0633], ["N", 0.6667, 0.8333, 0.0633], ["N", 0.5, 0.0, 0.0633], ["N", 0.6667, 0.3333, 0.0633], ["N", 0.8333, 0.6667, 0.0633], ["N", 0.8333, 0.1667, 0.0633], ["Ga", 0.0, 0.5, 0.1016], ["Ga", 0.1667, 0.8333, 0.1016], ["Ga", 0.0, 0.0, 0.1016], ["Ga", 0.1667, 0.3333, 0.1016], ["Ga", 0.3333, 0.6667, 0.1016], ["Ga", 0.3333, 0.1667, 0.1016], ["Ga", 0.5, 0.5, 0.1016], ["Ga", 0.6667, 0.8333, 0.1016], ["Ga", 0.5, 0.0, 0.1016], ["Ga", 0.6667, 0.3333, 0.1016], ["Ga", 0.8333, 0.6667, 0.1016], ["Ga", 0.8333, 0.1667, 0.1016], ["N", 0.1667, 0.6667, 0.1141], ["N", 0.3333, 1.0, 0.1141], ["N", 0.1667, 0.1667, 0.1141], ["N", 0.3333, 0.5, 0.1141], ["N", 0.5, 0.8333, 0.1141], ["N", 0.5, 0.3333, 0.1141], ["N", 0.6667, 0.6667, 0.1141], ["N", 0.8333, 1.0, 0.1141], ["N", 0.6667, 0.1667, 0.1141], ["N", 0.8333, 0.5, 0.1141], ["N", 0.0, 0.8333, 0.1141], ["N", 1.0, 0.3333, 0.1141], ["Ga", 0.1667, 0.6667, 0.1524], ["Ga", 0.3333, 1.0, 0.1524], ["Ga", 0.1667, 0.1667, 0.1524], ["Ga", 0.3333, 0.5, 0.1524], ["Ga", 0.5, 0.8333, 0.1524], ["Ga", 0.5, 0.3333, 0.1524], ["Ga", 0.6667, 0.6667, 0.1524], ["Ga", 0.8333, 1.0, 0.1524], ["Ga", 0.6667, 0.1667, 0.1524], ["Ga", 0.8333, 0.5, 0.1524], ["Ga", 0.0, 0.8333, 0.1524], ["Ga", 1.0, 0.3333, 0.1524], ["N", 0.0, 0.5, 0.1649], ["N", 0.1667, 0.8333, 0.1649], ["N", 0.0, 0.0, 0.1649], ["N", 0.1667, 0.3333, 0.1649], ["N", 0.3333, 0.6667, 0.1649], ["N", 0.3333, 0.1667, 0.1649], ["N", 0.5, 0.5, 0.1649], ["N", 0.6667, 0.8333, 0.1649], ["N", 0.5, 0.0, 0.1649], ["N", 0.6667, 0.3333, 0.1649], ["N", 0.8333, 0.6667, 0.1649], ["N", 0.8333, 0.1667, 0.1649], ["Ga", 0.0, 0.5, 0.2032], ["Ga", 0.1667, 0.8333, 0.2032], ["Ga", 0.0, 0.0, 0.2032], ["Ga", 0.1667, 0.3333, 0.2032], ["Ga", 0.3333, 0.6667, 0.2032], ["Ga", 0.3333, 0.1667, 0.2032], ["Ga", 0.5, 0.5, 0.2032], ["Ga", 0.6667, 0.8333, 0.2032], ["Ga", 0.5, 0.0, 0.2032], ["Ga", 0.6667, 0.3333, 0.2032], ["Ga", 0.8333, 0.6667, 0.2032], ["Ga", 0.8333, 0.1667, 0.2032], ["N", 0.1667, 0.6667, 0.2157], ["N", 0.3333, 1.0, 0.2157], ["N", 0.1667, 0.1667, 0.2157], ["N", 0.3333, 0.5, 0.2157], ["N", 0.5, 0.8333, 0.2157], ["N", 0.5, 0.3333, 0.2157], ["N", 0.6667, 0.6667, 0.2157], ["N", 0.8333, 1.0, 0.2157], ["N", 0.6667, 0.1667, 0.2157], ["N", 0.8333, 0.5, 0.2157], ["N", 0.0, 0.8333, 0.2157], ["N", 1.0, 0.3333, 0.2157], ["H", 0.3333, 1.0, 0.2357], ["H", 0.1667, 0.1667, 0.2357], ["H", 0.3333, 0.5, 0.2357], ["H", 0.5, 0.8333, 0.2357], ["H", 0.6667, 0.6667, 0.2357], ["H", 0.6667, 0.1667, 0.2357], ["H", 0.8333, 0.5, 0.2357], ["H", 0.0, 0.8333, 0.2357], ["H", 1.0, 0.3333, 0.2357], ["O", 0.0335, 0.0091, 0.585], ["O", 0.0689, 0.921, 0.7016], ["Sr", 0.0988, 0.2214, 0.8161], ["O", 0.5495, 0.827, 0.6317], ["O", 0.8381, 0.1531, 0.964], ["Sr", 0.7281, 0.0938, 0.8218], ["Mg", 0.3093, 0.5007, 0.5985], ["Sr", 0.0896, 0.7796, 0.8691], ["O", 0.6944, 0.5897, 0.7984], ["Sr", 0.9838, 0.3562, 0.6219], ["Mg", 0.5273, 0.0095, 0.7732], ["O", 0.7784, 0.5226, 0.7034], ["Sr", 0.2663, 0.1858, 0.5952], ["O", 0.8484, 0.6731, 0.9646], ["O", 0.9012, 0.5589, 0.6354], ["Mg", 0.9394, 0.9311, 0.7265], ["Mg", 0.5122, 0.8347, 0.5952], ["Sr", 0.4539, 0.166, 0.8197], ["Mg", 0.1686, 0.1674, 0.9542], ["Sr", 0.3284, 0.4729, 0.9341], ["Sr", 0.6771, 0.7634, 0.8894], ["Sr", 0.7333, 0.2951, 0.6814], ["O", 0.4198, 0.6494, 0.9025], ["O", 0.8823, 0.991, 0.8123], ["Sr", 0.5532, 0.7625, 0.805], ["O", 0.9972, 0.5103, 0.5842], ["O", 0.1579, 0.3244, 0.5862], ["O", 0.7179, 0.1626, 0.7205], ["Sr", 0.4481, 0.4296, 0.7866], ["Sr", 0.5537, 0.2527, 0.7373], ["O", 0.7834, 0.9744, 0.9155], ["Sr", 0.3239, 0.0028, 0.9316], ["O", 0.6676, 0.9485, 0.7692], ["O", 0.2201, 0.2144, 0.918], ["O", 0.8866, 0.5733, 0.8539], ["O", 0.0598, 0.7829, 0.9156], ["Sr", 0.6567, 0.4251, 0.8729], ["O", 0.9068, 0.1556, 0.6517], ["Mg", 0.4143, 0.7806, 0.8778], ["Mg", 0.0139, 0.8303, 0.9503], ["O", 0.5118, 0.2176, 0.902], ["O", 0.2147, 0.5514, 0.6257], ["O", 0.9307, 0.5064, 0.771], ["Mg", 0.6769, 0.651, 0.9515], ["O", 0.6636, 0.3431, 0.5852], ["Sr", 0.0168, 0.8248, 0.6128], ["O", 0.1471, 0.3227, 0.9645], ["O", 0.6449, 0.2106, 0.7852], ["O", 0.2758, 0.1806, 0.7961], ["Sr", 0.0012, 0.1739, 0.8997], ["Sr", 0.1308, 0.5813, 0.798], ["Sr", 0.1863, 0.9623, 0.7745], ["Mg", 0.8301, 0.5047, 0.5997], ["Sr", 0.5064, 0.3318, 0.9404], ["Sr", 0.2945, 0.1951, 0.8748], ["Sr", 0.6489, 0.6591, 0.6191], ["O", 0.7448, 0.856, 0.7098], ["Mg", 0.5101, 0.0867, 0.8761], ["O", 0.6682, 0.5707, 0.9158], ["Mg", 0.7311, 0.9988, 0.7315], ["O", 0.5026, 0.0071, 0.961], ["O", 0.9318, 0.0915, 0.7443], ["Mg", 0.6533, 0.1803, 0.6008], ["Sr", 0.9884, 0.4199, 0.8615], ["O", 0.6149, 0.1885, 0.6379], ["Mg", 0.8373, 0.9875, 0.952], ["Sr", 0.4726, 0.3013, 0.6518], ["Sr", 0.3693, 0.6494, 0.6601], ["Sr", 0.685, 0.1539, 0.9294], ["Sr", 0.8027, 0.6036, 0.7517], ["O", 0.9516, 0.3553, 0.9149], ["O", 0.2352, 0.6823, 0.8575], ["O", 0.5532, 0.7788, 0.8525], ["Sr", 0.6949, 0.9499, 0.6689], ["O", 0.1946, 0.8298, 0.5867], ["Sr", 0.5926, 0.5748, 0.7041], ["O", 0.4716, 0.9397, 0.9015], ["O", 0.5031, 0.5086, 0.9652], ["Sr", 0.0602, 0.0677, 0.6665], ["O", 0.006, 0.993, 0.9634], ["Mg", 0.1763, 0.6523, 0.5977], ["O", 0.0069, 0.5068, 0.9646], ["O", 0.687, 0.8191, 0.9653], ["Sr", 0.8698, 0.2737, 0.7582], ["O", 0.6654, 0.2195, 0.8529], ["O", 0.3265, 0.1583, 0.9655], ["O", 0.2504, 0.0933, 0.6371], ["O", 0.3298, 0.5446, 0.8048], ["O", 0.4606, 0.3695, 0.8473], ["O", 0.3959, 0.8607, 0.6764], ["O", 0.3462, 0.6729, 0.5815], ["O", 0.5051, 0.0034, 0.5862], ["Sr", 0.1747, 0.6633, 0.9364], ["Sr", 0.5188, 0.8283, 0.9388], ["Mg", 0.9851, 0.3341, 0.9532], ["O", 0.4627, 0.471, 0.588], ["Sr", 0.405, 0.9706, 0.636], ["O", 0.1334, 0.7996, 0.8126], ["O", 0.6934, 0.3351, 0.9611], ["O", 0.4642, 0.9324, 0.8087], ["O", 0.8255, 0.665, 0.5859], ["O", 0.3284, 0.0017, 0.8566], ["Sr", 0.3195, 0.976, 0.7042], ["Mg", 0.8567, 0.9681, 0.7745], ["Mg", 0.3057, 0.8495, 0.8315], ["O", 0.1767, 0.8347, 0.9646], ["Sr", 0.8528, 0.5205, 0.9316], ["O", 0.5435, 0.4618, 0.7448], ["O", 0.6722, 0.8285, 0.5835], ["O", 0.8693, 0.8551, 0.6451], ["O", 0.335, 0.6526, 0.9632], ["Sr", 0.9214, 0.6988, 0.6743], ["O", 0.3861, 0.0056, 0.7499], ["O", 0.4834, 0.2188, 0.6924], ["Sr", 0.7828, 0.4273, 0.8099], ["O", 0.9344, 0.8503, 0.7631], ["Sr", 0.8493, 0.0121, 0.6098], ["Sr", 0.9009, 0.7762, 0.8135], ["Sr", 0.3551, 0.5206, 0.8518], ["O", 0.1311, 0.2893, 0.8619], ["O", 0.9555, 0.3383, 0.8162], ["O", 0.5081, 0.5335, 0.659], ["O", 0.822, 0.1842, 0.5869]]}, "structure_after_r2scan": {"lattice_angstrom": [[9.567, 5.524, 0.0], [-9.567, 5.524, 0.0], [0.0, 0.0, 51.12]], "sites_fractional": [["Ga", 0.9987, 0.5002, 0.548], ["Ga", 0.1666, 0.8301, 0.5515], ["Ga", 0.0021, 0.9982, 0.5493], ["Ga", 0.1599, 0.3338, 0.5496], ["Ga", 0.334, 0.6698, 0.5468], ["Ga", 0.3355, 0.1672, 0.5373], ["Ga", 0.495, 0.4993, 0.5519], ["Ga", 0.6676, 0.833, 0.5495], ["Ga", 0.5006, 0.0034, 0.55], ["Ga", 0.6679, 0.3377, 0.5494], ["Ga", 0.8305, 0.6681, 0.5501], ["Ga", 0.8303, 0.1715, 0.5509], ["N", 0.1663, 0.6683, 0.5357], ["N", 0.3314, 0.9968, 0.5363], ["N", 0.167, 0.1691, 0.5358], ["N", 0.3306, 0.4985, 0.5366], ["N", 0.5027, 0.8385, 0.5362], ["N", 0.5013, 0.338, 0.5361], ["N", 0.6615, 0.6633, 0.537], ["N", 0.8357, 0.0036, 0.5376], ["N", 0.6642, 0.169, 0.5365], ["N", 0.8323, 0.5029, 0.5361], ["N", 0.0014, 0.8319, 0.5369], ["N", 0.9963, 0.3318, 0.536], ["Ga", 0.1662, 0.6667, 0.4981], ["Ga", 0.3329, 0.9946, 0.4973], ["Ga", 0.1625, 0.1671, 0.4971], ["Ga", 0.3334, 0.4995, 0.4986], ["Ga", 0.5012, 0.8343, 0.4983], ["Ga", 0.505, 0.3389, 0.4973], ["Ga", 0.6662, 0.6663, 0.4989], ["Ga", 0.8332, 0.0009, 0.4991], ["Ga", 0.6669, 0.167, 0.4987], ["Ga", 0.8337, 0.5012, 0.4984], ["Ga", 0.0001, 0.8322, 0.4989], ["Ga", 0.9989, 0.3329, 0.4983], ["N", 0.0, 0.5, 0.4855], ["N", 0.1667, 0.8333, 0.4855], ["N", 0.0, 0.0, 0.4855], ["N", 0.1667, 0.3333, 0.4855], ["N", 0.3333, 0.6667, 0.4855], ["N", 0.3333, 0.1667, 0.4855], ["N", 0.5, 0.5, 0.4855], ["N", 0.6667, 0.8333, 0.4855], ["N", 0.5, 0.0, 0.4855], ["N", 0.6667, 0.3333, 0.4855], ["N", 0.8333, 0.6667, 0.4855], ["N", 0.8333, 0.1667, 0.4855], ["Ga", 0.0, 0.5, 0.4472], ["Ga", 0.1667, 0.8333, 0.4472], ["Ga", 0.0, 0.0, 0.4472], ["Ga", 0.1667, 0.3333, 0.4472], ["Ga", 0.3333, 0.6667, 0.4472], ["Ga", 0.3333, 0.1667, 0.4472], ["Ga", 0.5, 0.5, 0.4472], ["Ga", 0.6667, 0.8333, 0.4472], ["Ga", 0.5, 0.0, 0.4472], ["Ga", 0.6667, 0.3333, 0.4472], ["Ga", 0.8333, 0.6667, 0.4472], ["Ga", 0.8333, 0.1667, 0.4472], ["N", 0.1667, 0.6667, 0.4347], ["N", 0.3333, 1.0, 0.4347], ["N", 0.1667, 0.1667, 0.4347], ["N", 0.3333, 0.5, 0.4347], ["N", 0.5, 0.8333, 0.4347], ["N", 0.5, 0.3333, 0.4347], ["N", 0.6667, 0.6667, 0.4347], ["N", 0.8333, 1.0, 0.4347], ["N", 0.6667, 0.1667, 0.4347], ["N", 0.8333, 0.5, 0.4347], ["N", 0.0, 0.8333, 0.4347], ["N", 1.0, 0.3333, 0.4347], ["Ga", 0.1667, 0.6667, 0.3964], ["Ga", 0.3333, 1.0, 0.3964], ["Ga", 0.1667, 0.1667, 0.3964], ["Ga", 0.3333, 0.5, 0.3964], ["Ga", 0.5, 0.8333, 0.3964], ["Ga", 0.5, 0.3333, 0.3964], ["Ga", 0.6667, 0.6667, 0.3964], ["Ga", 0.8333, 1.0, 0.3964], ["Ga", 0.6667, 0.1667, 0.3964], ["Ga", 0.8333, 0.5, 0.3964], ["Ga", 0.0, 0.8333, 0.3964], ["Ga", 1.0, 0.3333, 0.3964], ["N", 0.0, 0.5, 0.3839], ["N", 0.1667, 0.8333, 0.3839], ["N", 0.0, 0.0, 0.3839], ["N", 0.1667, 0.3333, 0.3839], ["N", 0.3333, 0.6667, 0.3839], ["N", 0.3333, 0.1667, 0.3839], ["N", 0.5, 0.5, 0.3839], ["N", 0.6667, 0.8333, 0.3839], ["N", 0.5, 0.0, 0.3839], ["N", 0.6667, 0.3333, 0.3839], ["N", 0.8333, 0.6667, 0.3839], ["N", 0.8333, 0.1667, 0.3839], ["Ga", 0.0, 0.5, 0.3456], ["Ga", 0.1667, 0.8333, 0.3456], ["Ga", 0.0, 0.0, 0.3456], ["Ga", 0.1667, 0.3333, 0.3456], ["Ga", 0.3333, 0.6667, 0.3456], ["Ga", 0.3333, 0.1667, 0.3456], ["Ga", 0.5, 0.5, 0.3456], ["Ga", 0.6667, 0.8333, 0.3456], ["Ga", 0.5, 0.0, 0.3456], ["Ga", 0.6667, 0.3333, 0.3456], ["Ga", 0.8333, 0.6667, 0.3456], ["Ga", 0.8333, 0.1667, 0.3456], ["N", 0.1667, 0.6667, 0.3331], ["N", 0.3333, 1.0, 0.3331], ["N", 0.1667, 0.1667, 0.3331], ["N", 0.3333, 0.5, 0.3331], ["N", 0.5, 0.8333, 0.3331], ["N", 0.5, 0.3333, 0.3331], ["N", 0.6667, 0.6667, 0.3331], ["N", 0.8333, 1.0, 0.3331], ["N", 0.6667, 0.1667, 0.3331], ["N", 0.8333, 0.5, 0.3331], ["N", 0.0, 0.8333, 0.3331], ["N", 1.0, 0.3333, 0.3331], ["H", 0.3333, 1.0, 0.3132], ["H", 0.1667, 0.1667, 0.3132], ["H", 0.3333, 0.5, 0.3132], ["H", 0.5, 0.8333, 0.3132], ["H", 0.6667, 0.6667, 0.3132], ["H", 0.6667, 0.1667, 0.3132], ["H", 0.8333, 0.5, 0.3132], ["H", 0.0, 0.8333, 0.3132], ["H", 1.0, 0.3333, 0.3132], ["Ga", 0.0025, 0.5056, 0.0005], ["Ga", 0.1739, 0.834, 0.0001], ["Ga", 0.0012, 0.997, 0.0013], ["Ga", 0.165, 0.335, 0.0011], ["Ga", 0.3336, 0.664, 0.9987], ["Ga", 0.3359, 0.1645, 0.0008], ["Ga", 0.4984, 0.4981, 0.0012], ["Ga", 0.6663, 0.8287, 0.0012], ["Ga", 0.5008, 0.002, 0.9972], ["Ga", 0.6733, 0.3333, 0.9976], ["Ga", 0.8363, 0.6655, 0.0012], ["Ga", 0.8313, 0.1638, 0.0005], ["N", 0.1707, 0.6673, 0.0129], ["N", 0.3376, 0.0001, 0.0128], ["N", 0.1669, 0.1667, 0.0125], ["N", 0.3323, 0.4987, 0.0131], ["N", 0.5006, 0.834, 0.0114], ["N", 0.5048, 0.3325, 0.0118], ["N", 0.6681, 0.6641, 0.0133], ["N", 0.8344, 0.9981, 0.0126], ["N", 0.6663, 0.1655, 0.0118], ["N", 0.8337, 0.4988, 0.0128], ["N", 0.0041, 0.8329, 0.0128], ["N", 0.9973, 0.3336, 0.0126], ["Ga", 0.1675, 0.6668, 0.0507], ["Ga", 0.3345, 0.9998, 0.0506], ["Ga", 0.167, 0.167, 0.0508], ["Ga", 0.3332, 0.5005, 0.0509], ["Ga", 0.4993, 0.8339, 0.05], ["Ga", 0.5015, 0.3333, 0.0503], ["Ga", 0.667, 0.6663, 0.0511], ["Ga", 0.8334, 1.0, 0.0509], ["Ga", 0.6657, 0.1664, 0.0501], ["Ga", 0.8328, 0.499, 0.0507], ["Ga", 0.0009, 0.8331, 0.0509], ["Ga", 0.9994, 0.3336, 0.0507], ["N", 0.0, 0.5, 0.0633], ["N", 0.1667, 0.8333, 0.0633], ["N", 0.0, 0.0, 0.0633], ["N", 0.1667, 0.3333, 0.0633], ["N", 0.3333, 0.6667, 0.0633], ["N", 0.3333, 0.1667, 0.0633], ["N", 0.5, 0.5, 0.0633], ["N", 0.6667, 0.8333, 0.0633], ["N", 0.5, 0.0, 0.0633], ["N", 0.6667, 0.3333, 0.0633], ["N", 0.8333, 0.6667, 0.0633], ["N", 0.8333, 0.1667, 0.0633], ["Ga", 0.0, 0.5, 0.1016], ["Ga", 0.1667, 0.8333, 0.1016], ["Ga", 0.0, 0.0, 0.1016], ["Ga", 0.1667, 0.3333, 0.1016], ["Ga", 0.3333, 0.6667, 0.1016], ["Ga", 0.3333, 0.1667, 0.1016], ["Ga", 0.5, 0.5, 0.1016], ["Ga", 0.6667, 0.8333, 0.1016], ["Ga", 0.5, 0.0, 0.1016], ["Ga", 0.6667, 0.3333, 0.1016], ["Ga", 0.8333, 0.6667, 0.1016], ["Ga", 0.8333, 0.1667, 0.1016], ["N", 0.1667, 0.6667, 0.1141], ["N", 0.3333, 1.0, 0.1141], ["N", 0.1667, 0.1667, 0.1141], ["N", 0.3333, 0.5, 0.1141], ["N", 0.5, 0.8333, 0.1141], ["N", 0.5, 0.3333, 0.1141], ["N", 0.6667, 0.6667, 0.1141], ["N", 0.8333, 1.0, 0.1141], ["N", 0.6667, 0.1667, 0.1141], ["N", 0.8333, 0.5, 0.1141], ["N", 0.0, 0.8333, 0.1141], ["N", 1.0, 0.3333, 0.1141], ["Ga", 0.1667, 0.6667, 0.1524], ["Ga", 0.3333, 1.0, 0.1524], ["Ga", 0.1667, 0.1667, 0.1524], ["Ga", 0.3333, 0.5, 0.1524], ["Ga", 0.5, 0.8333, 0.1524], ["Ga", 0.5, 0.3333, 0.1524], ["Ga", 0.6667, 0.6667, 0.1524], ["Ga", 0.8333, 1.0, 0.1524], ["Ga", 0.6667, 0.1667, 0.1524], ["Ga", 0.8333, 0.5, 0.1524], ["Ga", 0.0, 0.8333, 0.1524], ["Ga", 1.0, 0.3333, 0.1524], ["N", 0.0, 0.5, 0.1649], ["N", 0.1667, 0.8333, 0.1649], ["N", 0.0, 0.0, 0.1649], ["N", 0.1667, 0.3333, 0.1649], ["N", 0.3333, 0.6667, 0.1649], ["N", 0.3333, 0.1667, 0.1649], ["N", 0.5, 0.5, 0.1649], ["N", 0.6667, 0.8333, 0.1649], ["N", 0.5, 0.0, 0.1649], ["N", 0.6667, 0.3333, 0.1649], ["N", 0.8333, 0.6667, 0.1649], ["N", 0.8333, 0.1667, 0.1649], ["Ga", 0.0, 0.5, 0.2032], ["Ga", 0.1667, 0.8333, 0.2032], ["Ga", 0.0, 0.0, 0.2032], ["Ga", 0.1667, 0.3333, 0.2032], ["Ga", 0.3333, 0.6667, 0.2032], ["Ga", 0.3333, 0.1667, 0.2032], ["Ga", 0.5, 0.5, 0.2032], ["Ga", 0.6667, 0.8333, 0.2032], ["Ga", 0.5, 0.0, 0.2032], ["Ga", 0.6667, 0.3333, 0.2032], ["Ga", 0.8333, 0.6667, 0.2032], ["Ga", 0.8333, 0.1667, 0.2032], ["N", 0.1667, 0.6667, 0.2157], ["N", 0.3333, 1.0, 0.2157], ["N", 0.1667, 0.1667, 0.2157], ["N", 0.3333, 0.5, 0.2157], ["N", 0.5, 0.8333, 0.2157], ["N", 0.5, 0.3333, 0.2157], ["N", 0.6667, 0.6667, 0.2157], ["N", 0.8333, 1.0, 0.2157], ["N", 0.6667, 0.1667, 0.2157], ["N", 0.8333, 0.5, 0.2157], ["N", 0.0, 0.8333, 0.2157], ["N", 1.0, 0.3333, 0.2157], ["H", 0.3333, 1.0, 0.2357], ["H", 0.1667, 0.1667, 0.2357], ["H", 0.3333, 0.5, 0.2357], ["H", 0.5, 0.8333, 0.2357], ["H", 0.6667, 0.6667, 0.2357], ["H", 0.6667, 0.1667, 0.2357], ["H", 0.8333, 0.5, 0.2357], ["H", 0.0, 0.8333, 0.2357], ["H", 1.0, 0.3333, 0.2357], ["O", 0.0363, 0.0089, 0.5842], ["O", 0.066, 0.9336, 0.7029], ["Sr", 0.0966, 0.2327, 0.814], ["O", 0.5242, 0.838, 0.6348], ["O", 0.8366, 0.1546, 0.964], ["Sr", 0.7265, 0.1081, 0.8209], ["Mg", 0.3052, 0.4992, 0.5982], ["Sr", 0.0823, 0.7869, 0.869], ["O", 0.6848, 0.5937, 0.7964], ["Sr", 0.9817, 0.3534, 0.6212], ["Mg", 0.5222, 0.0179, 0.7735], ["O", 0.8008, 0.5281, 0.7003], ["Sr", 0.2682, 0.1887, 0.5941], ["O", 0.8445, 0.6737, 0.9649], ["O", 0.9314, 0.5737, 0.6324], ["Mg", 0.935, 0.944, 0.7266], ["Mg", 0.5026, 0.8386, 0.5971], ["Sr", 0.4507, 0.1804, 0.8191], ["Mg", 0.1624, 0.1669, 0.9538], ["Sr", 0.3261, 0.4735, 0.9342], ["Sr", 0.6682, 0.7616, 0.8892], ["Sr", 0.7306, 0.2909, 0.6805], ["O", 0.4093, 0.6498, 0.9026], ["O", 0.8791, 0.0001, 0.8122], ["Sr", 0.5492, 0.7712, 0.8051], ["O", 0.9985, 0.5069, 0.5833], ["O", 0.1543, 0.3219, 0.5856], ["O", 0.7108, 0.1694, 0.7209], ["Sr", 0.4445, 0.4432, 0.7806], ["Sr", 0.5478, 0.255, 0.7354], ["O", 0.779, 0.9782, 0.9149], ["Sr", 0.3207, 0.0038, 0.9316], ["O", 0.6606, 0.9548, 0.7692], ["O", 0.2079, 0.2135, 0.9174], ["O", 0.8823, 0.5824, 0.8529], ["O", 0.0527, 0.7799, 0.9157], ["Sr", 0.6567, 0.4264, 0.8734], ["O", 0.9116, 0.1574, 0.6508], ["Mg", 0.4051, 0.7787, 0.877], ["Mg", 0.0111, 0.8293, 0.9506], ["O", 0.5117, 0.2194, 0.9026], ["O", 0.2107, 0.5392, 0.6261], ["O", 0.9303, 0.52, 0.7708], ["Mg", 0.6737, 0.6533, 0.9518], ["O", 0.6662, 0.3479, 0.585], ["Sr", 0.0141, 0.8262, 0.6135], ["O", 0.1448, 0.3236, 0.9647], ["O", 0.6418, 0.2208, 0.7848], ["O", 0.2788, 0.1989, 0.794], ["Sr", 0.9933, 0.1808, 0.8981], ["Sr", 0.1314, 0.5958, 0.797], ["Sr", 0.181, 0.9749, 0.7733], ["Mg", 0.8364, 0.5087, 0.5986], ["Sr", 0.5049, 0.3341, 0.9407], ["Sr", 0.2903, 0.2017, 0.8749], ["Sr", 0.6443, 0.6564, 0.6183], ["O", 0.7419, 0.8683, 0.7096], ["Mg", 0.502, 0.0883, 0.8757], ["O", 0.6623, 0.572, 0.9162], ["Mg", 0.725, 0.0075, 0.7315], ["O", 0.501, 0.0097, 0.961], ["O", 0.9267, 0.1034, 0.7448], ["Mg", 0.6484, 0.1826, 0.601], ["Sr", 0.9979, 0.4386, 0.86], ["O", 0.6071, 0.1954, 0.6376], ["Mg", 0.8346, 0.989, 0.9514], ["Sr", 0.4651, 0.3044, 0.6523], ["Sr", 0.3497, 0.6497, 0.6609], ["Sr", 0.6816, 0.1564, 0.9292], ["Sr", 0.8049, 0.6132, 0.7499], ["O", 0.9517, 0.3628, 0.9149], ["O", 0.2276, 0.6891, 0.8561], ["O", 0.5456, 0.7748, 0.8525], ["Sr", 0.7173, 0.9437, 0.6661], ["O", 0.1893, 0.8271, 0.5872], ["Sr", 0.6256, 0.5995, 0.6996], ["O", 0.4605, 0.9379, 0.9008], ["O", 0.5008, 0.51, 0.9655], ["Sr", 0.0612, 0.068, 0.6657], ["O", 0.0018, 0.9919, 0.9635], ["Mg", 0.1656, 0.6488, 0.6004], ["O", 0.0048, 0.5083, 0.9647], ["O", 0.6831, 0.8219, 0.9651], ["Sr", 0.8661, 0.2862, 0.7576], ["O", 0.6576, 0.2224, 0.8526], ["O", 0.3219, 0.1604, 0.9652], ["O", 0.2472, 0.1009, 0.6362], ["O", 0.3267, 0.5509, 0.8031], ["O", 0.4611, 0.3744, 0.8486], ["O", 0.256, 0.8058, 0.6708], ["O", 0.3392, 0.6744, 0.5826], ["O", 0.4996, 0.0072, 0.5862], ["Sr", 0.1715, 0.6618, 0.9352], ["Sr", 0.514, 0.8303, 0.9384], ["Mg", 0.9834, 0.3359, 0.9531], ["O", 0.46, 0.4713, 0.5876], ["Sr", 0.3881, 0.9727, 0.636], ["O", 0.1292, 0.8129, 0.8115], ["O", 0.6911, 0.3363, 0.9614], ["O", 0.462, 0.9431, 0.8093], ["O", 0.8242, 0.6671, 0.5859], ["O", 0.3192, 0.0109, 0.8565], ["Sr", 0.302, 0.9727, 0.7044], ["Mg", 0.85, 0.9771, 0.7744], ["Mg", 0.2989, 0.8624, 0.831], ["O", 0.1748, 0.8347, 0.9645], ["Sr", 0.8495, 0.5219, 0.932], ["O", 0.5523, 0.4746, 0.7397], ["O", 0.6626, 0.8305, 0.5851], ["O", 0.8618, 0.8589, 0.6439], ["O", 0.3318, 0.6539, 0.9631], ["Sr", 0.9883, 0.6972, 0.6744], ["O", 0.3806, 0.0098, 0.7497], ["O", 0.4773, 0.2052, 0.6908], ["Sr", 0.7797, 0.4389, 0.809], ["O", 0.9271, 0.8587, 0.7629], ["Sr", 0.8573, 0.0188, 0.6076], ["Sr", 0.8939, 0.7818, 0.8117], ["Sr", 0.3554, 0.521, 0.8495], ["O", 0.129, 0.2954, 0.8604], ["O", 0.9555, 0.3521, 0.8155], ["O", 0.504, 0.5417, 0.6583], ["O", 0.8159, 0.1838, 0.5865]]}, "definitions": "The barrier for holes is the channel's valence edge less the insulator's, and that for electrons is the insulator's conduction edge less the channel's. By our own rule, the glass's valence edge passes over one filled level for every 20 anions, which in oxides usually puts it 0.2 to 0.7 eV under the highest, and with nitrogen can put it further. Its conduction edge passes over up to as many empty levels that are spread over fewer than ten atoms.", "run_times": ["r²SCAN and HSE06 on the channel's crystal (4 atoms): 11 s on 16 vCPUs (Intel Xeon).", "melt, quench and vibrations of the glass with PET-MAD, 6 runs (108 atoms): 1,718 to 2,074 s each on 4 vCPUs (AMD EPYC).", "r²SCAN relaxation of the glass in the DFT code, 6 runs (108 atoms): 118 to 768 s each on 16 vCPUs (AMD EPYC, Intel Xeon).", "levels of the glass in the DFT code, once with HSE06 and twice with dielectric-dependent PBE0, 6 runs (108 atoms): 316 to 507 s each on 16 vCPUs (AMD EPYC, Intel Xeon).", "melt and quench of the insulator on the channel with PET-MAD, 10 runs (291 atoms): 641 to 1,839 s each on 16 vCPUs (AMD EPYC, Intel Xeon).", "r²SCAN relaxation of the stack in the DFT code, 10 runs (381 atoms): 611 to 1,734 s each on 16 vCPUs (AMD EPYC, Intel Xeon)."]}